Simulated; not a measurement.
{"formula": "SrB4O7", "space_group": "Pmn2_1", "property": "the formation energy and the cohesive energy", "method": {"name": "the RPA on formation and cohesion, starting from the crystal as relaxed in r²SCAN", "program": "VASP 6.6.1", "as_run": ["VASP calculated the energy by the RPA, with exact exchange, on r²SCAN's orbitals, for the structure that r²SCAN relaxed, and moved no atom."], "by_quantity": ["formation energy, cohesive energy: RPA"], "in_general": "Exact exchange plus correlation in the random-phase approximation (RPA), on r²SCAN's orbitals, for the relaxed crystal, its elements and most free atoms, without vibrations. It takes metals and magnets. In our tests it missed 41 measured formation enthalpies by 0.05 eV per atom on average, and r²SCAN by 0.07. Twelve light insulators' cohesive energies were 0.1 to 0.4 eV per atom below the measurements in Goldzak et al. (2022). VASP gives the exchange and correlation energies. In a second check, our DFT code repeats them for the crystal and most elements, but no free atom. Our own scripts combine and extrapolate runs with several cutoffs, k-meshes, boxes and frozen cores.", "caveats": ["In our tests the RPA bound most nonmagnetic oxides and fluorides too weakly, usually by under 0.1 eV per atom, and at worst by about 0.2.", "The error is judged from the changes with the k-mesh and from tests against a second program. The cohesive energy's error also has an allowance for the free atoms, which is largest, and partly a guess, for an open d shell. Both errors leave out the RPA's own error.", "The RPA's orbitals, r²SCAN's and not PBEsol's, were chosen here partly because they matched measured energies and volumes slightly better, in tests that may have included this crystal."]}, "notes": ["VASP calculated the energy by the RPA, with exact exchange, on r²SCAN's orbitals, for the structure that r²SCAN relaxed, and moved no atom.", "The error is judged from the changes with the k-mesh and from tests against a second program. The cohesive energy's error also has an allowance for the free atoms, which is largest, and partly a guess, for an open d shell. Both errors leave out the RPA's own error. Between two forms of one formula the elements cancel, which usually leaves an error of 0.01 to 0.025 eV per atom. The calculations went as far as 18 k-points for SrB₄O₇, with reduced cutoffs on the finest mesh."], "values": {"formation_energy_by_the_RPA_in_eV_per_atom": -2.88, "cohesive_energy_by_the_RPA_in_eV_per_atom": 6.3}, "structure": {"cell": {"a": 10.719, "b": 4.429, "c": 4.238}, "sites": [["Sr", "2a", 0, 0.2117, 0], ["B", "4b", 0.1217, 0.674, 0.4707], ["B", "4b", 0.249, 0.8218, 0.9954], ["O", "2a", 0, 0.7722, 0.5766], ["O", "4b", 0.1355, 0.7266, 0.1346], ["O", "4b", 0.1414, 0.357, 0.5421], ["O", "4b", 0.2223, 0.868, 0.6383]], "relaxed_in": "r²SCAN", "starting_structure": "a measured one from the Crystallography Open Database"}, "notes_on_the_results": {"notes": ["Formation energy by the RPA: −2.88 ± 0.03 eV per atom, from fcc Sr (space group Fm-3m), α-rhombohedral B (space group R-3m) and O₂ molecules, whose energies were found beforehand. Solid Sr and B are as r²SCAN+rVV10 relaxed them.", "r²SCAN itself gives a formation energy of −2.823 eV per atom. In our tests the RPA bound most nonmagnetic oxides and fluorides too weakly, usually by under 0.1 eV per atom, and at worst by about 0.2.", "Cohesive energy by the RPA: 6.30 ± 0.05 eV per atom, from free atoms, without zero-point motion. For comparison, it gives 1.53 for fcc Sr, 5.59 for α-rhombohedral B and 2.46 for O₂ molecules, in eV per atom.", "r²SCAN itself gives a cohesive energy of 6.69 eV per atom. On the same structure as the RPA, exact exchange alone gives 4.7 eV per atom."], "on_the_method": {"uncertainty_of_the_calculation": {"formation energy": "0.03 eV per atom", "cohesive energy": "0.05 eV per atom"}}}, "run_times": {"this_calculation": ["Choice of k-meshes: 2 s on 4 vCPUs (AMD EPYC).", "VASP, r²SCAN ground state, 4 runs (24 atoms): from 33 s (4 k-points) to 8.2 min (432 k-points) on 16 vCPUs (AMD EPYC), summing to 10 min.", "VASP, RPA@r²SCAN total energy with its ground state (24 atoms, 4 k-points, 540 eV cutoff, all bands, 360 eV response cutoff): 60 min on 32 vCPUs (AMD EPYC).", "VASP, RPA@r²SCAN total energy at reduced cutoffs with its ground state (24 atoms, 4 k-points, 400 eV cutoff, bands to 220 eV, 150 eV response cutoff): 3.1 min on 16 vCPUs (AMD EPYC).", "VASP, RPA@r²SCAN total energy at reduced cutoffs with its ground state, 2 runs (24 atoms, 400 eV cutoff, bands to 220 eV, 150 eV response cutoff): 6.4 min (9 k-points) and 17 min (18 k-points) on 32 vCPUs (AMD EPYC).", "Together these used 48 vCPU-hours."]}}